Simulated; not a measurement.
{"material": "amorphous SiO₂/largely crystalline HfO₂ with an oxide layer of 50% Dy and 50% Sn", "family": "dipole layers between amorphous silica and largely crystalline hafnia", "design": {"dopant": "Sn", "codopant": "Dy", "share": 50}, "added_cations_1e14_per_cm2": {"Dy": 3.63, "Sn": 3.63}, "method": "Learned potentials made this structure. NEP89 quenched the two films, and PET-MAD relaxed them, and then, with every mass set to 25 u, melted the middle of the stack at 5000 K, held it at 3200 K for 4.5 ps, cooled it to 1400 K in 9 ps and then to 100 K, and relaxed it. r²SCAN in our DFT code at 500 eV (PAW, Γ point, dipole correction) then relaxed it for up to 12 steps, towards 0.12 eV/Å. Atoms tagged 0 stayed where the potentials put them, and those tagged 2 moved as one body. The undoped stacks' and crystalline oxides' values were calculated beforehand in our DFT code, with the same PAW files. A threshold shift is the vacuum step of a blank, which is the same stack with a layer of HfO₂, less this stack's. The learned potential is poor for open 4f shells, so it melted Y in place of Dy, and only the DFT relaxation tells the two apart. There Dy is trivalent, with its 4f electrons held in the core, so their levels are left out of the gap.", "check_against_measurements": "This method missed its check: for six elements, differences between mean shifts were 0.32 V off, where 0.25 was allowed and predicting no change gives 0.44. That supports a large change's direction, and not its size. The other quantities are unchecked. Measured with Dy alone, in other stacks: about −0.25 V from a 1 nm cap, of which an unknown share reached the interface (Van Elshocht et al., Journal of Vacuum Science and Technology B 27, 209, 2009). No measured shift was compared for Sn.", "limits": "There is no silicon channel, gate metal or fixed charge, and the layer was put at the interface by hand. The potentials have no explicit long-range electrostatics. PET-MAD's energies favour large dipoles more than r²SCAN's do, so it probably exaggerates differences between layers. The slab's free faces can set its gap. The melt's height is fixed by an assumed volume for each oxide, which the added thickness mostly repeats.", "note": "This is one small glass. Its step scatters from glass to glass by 0.6 to 1.2 V, depending on the layer, so only the mean of many is a prediction. A state's shares are as our DFT code divides it among the atoms, and another division would give other shares.", "caution": "Some of these results are doubtful; see the notes after them.", "zero_of_the_shifts": "The blank only adds HfO₂ to HfO₂, which should shift nothing, yet its vacuum step lies 0.26 ± 0.05 V from that of the stack with no layer, for an unknown cause. So the zero of these shifts is unsure by about that much, and those from the blank were mostly more negative than the measured ones. This layer's mean shift is negative from the blank and positive from the stack with no layer, so the calculation doesn't show which way it moves a threshold.", "threshold_shift_of_all_cells_V": {"mean": -0.231, "standard_error": 0.069, "cells": 121, "mean_from_the_stack_with_no_layer": 0.03}, "r2SCAN": {"vacuum_step_hafnia_less_silica_eV": -1.45, "slab_gap_eV": 2.869, "highest_filled_state_shares": {"O": 0.95, "Si": 0.0, "Hf": 0.03, "Sn": 0.0, "Dy": 0.01}, "lowest_empty_state_shares": {"O": 0.58, "Si": 0.03, "Hf": 0.02, "Sn": 0.35, "Dy": 0.02}, "threshold_shift_V": 0.027, "largest_force_left_eV_per_angstrom": 0.11, "dopants": {"Dy": {"effective_coordination_number": 5.35, "oxygen_bond_angstrom": 2.252, "share_of_its_oxygens_on_Si": 0.43, "share_of_its_oxygens_on_Hf": 0.67}, "Sn": {"effective_coordination_number": 4.81, "oxygen_bond_angstrom": 2.014, "share_of_its_oxygens_on_Si": 0.47, "share_of_its_oxygens_on_Hf": 0.47}}, "Si_O_Si_bridges": 42, "oxygens_on_one_Si": 12, "O_O_bonds": 0}, "structure_from_the_learned_potentials": {"cell_angstrom": [10.5, 10.5, 29.0], "elements": "O O Si O O O O O O Si Si O Si Si Si O O O Si O O O Si O O O Si Si O O Si O O O Si O Si O O Si O O O O O Si O Si O Si Si O O Si Si Si O O O O O Si O O O O Si Si O O O O Hf Hf O Hf O O Hf O Hf O O Hf Hf O Hf O Hf O O O O O O Hf O O O O O Hf O Hf O O Hf Hf O O Hf O O O O O O O O O Hf O O O O Hf O O Hf Hf Hf O O Hf O Hf Hf O O O O O Hf O O O O O Sn O Dy O O O O Dy O O O Dy Sn Dy O Sn Sn O", "tags": "1000010001111101010001000001111010010001110111011001110010010001001010101112121211112221212222111111221111212121222121221211221211112222222211221111111111111111111111", "positions_angstrom": [[5.154, 4.422, 10.052], [2.27, 1.735, 8.295], [4.449, 5.534, 6.097], [8.019, 7.15, 5.105], [8.524, 3.012, 6.329], [10.462, 5.264, 10.365], [5.318, 6.712, 5.357], [0.569, 9.319, 8.545], [6.514, 10.289, 7.595], [2.974, 0.764, 9.478], [4.222, 5.353, 11.024], [5.615, 8.623, 9.442], [0.691, 1.487, 11.372], [1.919, 8.162, 11.748], [6.81, 8.898, 8.413], [0.644, 2.86, 10.551], [5.598, 1.404, 5.732], [8.318, 9.044, 9.048], [6.651, 0.181, 5.997], [6.735, 7.722, 7.303], [9.37, 0.597, 7.748], [0.938, 9.123, 12.57], [8.494, 4.187, 7.442], [1.124, 5.967, 8.22], [9.398, 8.479, 6.796], [2.342, 7.92, 7.074], [1.857, 1.486, 6.707], [9.919, 3.784, 10.045], [4.414, 1.015, 10.223], [4.195, 4.651, 12.492], [8.334, 1.948, 11.693], [7.057, 4.287, 8.142], [3.302, 7.729, 16.62], [2.818, 5.676, 6.003], [5.484, 4.293, 8.487], [8.3, 8.115, 19.432], [4.62, 2.615, 6.23], [8.17, 0.663, 5.56], [8.886, 5.684, 7.026], [4.858, 8.414, 10.863], [9.606, 0.862, 11.294], [5.631, 9.552, 11.76], [1.88, 10.378, 6.475], [4.944, 6.813, 11.086], [8.62, 2.127, 13.283], [1.303, 6.024, 9.836], [4.791, 5.529, 7.693], [8.376, 4.9, 16.301], [2.418, 6.919, 12.702], [1.972, 9.331, 7.709], [1.638, 6.504, 6.754], [8.602, 3.333, 10.89], [1.853, 0.644, 10.667], [9.68, 7.432, 15.377], [9.27, 1.555, 6.425], [6.573, 7.714, 5.683], [1.172, 7.501, 10.458], [0.367, 1.914, 6.148], [4.869, 4.063, 5.498], [6.915, 1.311, 11.282], [4.868, 2.918, 7.831], [9.285, 6.987, 6.143], [3.149, 9.836, 8.701], [9.847, 0.994, 15.429], [9.59, 3.572, 8.47], [6.321, 9.27, 5.21], [5.394, 0.696, 11.538], [9.541, 9.507, 8.052], [3.303, 8.791, 11.156], [3.066, 2.214, 5.91], [2.731, 5.392, 10.323], [0.346, 6.641, 5.752], [4.853, 4.592, 19.801], [8.425, 4.381, 19.767], [5.007, 7.606, 18.681], [3.056, 0.648, 22.358], [4.14, 2.308, 17.536], [8.306, 9.739, 21.879], [4.618, 1.407, 19.421], [6.554, 7.334, 23.892], [10.355, 1.945, 17.436], [6.941, 9.422, 17.764], [10.137, 5.315, 20.142], [7.858, 10.471, 16.169], [10.055, 5.895, 22.369], [3.052, 4.521, 23.843], [8.309, 3.23, 23.466], [3.336, 10.2, 15.855], [4.807, 8.482, 23.463], [3.386, 3.229, 19.977], [1.307, 7.011, 22.077], [4.804, 1.766, 22.072], [4.806, 7.013, 22.074], [3.054, 9.771, 23.826], [6.487, 0.585, 20.19], [8.116, 10.093, 19.522], [3.036, 5.785, 20.217], [0.999, 0.28, 17.856], [0.166, 4.561, 13.637], [8.788, 0.647, 17.864], [10.054, 7.333, 23.892], [3.056, 5.894, 22.369], [2.927, 0.594, 20.267], [1.52, 4.292, 19.742], [8.721, 7.27, 14.085], [9.621, 8.877, 16.096], [6.555, 5.898, 22.366], [2.807, 3.691, 16.85], [10.06, 2.081, 23.886], [4.612, 3.388, 15.325], [8.306, 8.485, 23.464], [5.519, 6.844, 13.754], [8.311, 4.49, 21.886], [1.31, 1.765, 22.067], [1.301, 9.737, 21.879], [5.852, 9.633, 15.323], [6.558, 9.777, 23.835], [10.025, 0.202, 20.221], [4.811, 9.738, 21.88], [10.06, 4.523, 23.843], [1.353, 10.041, 19.691], [3.056, 2.078, 23.892], [6.651, 5.718, 20.122], [9.236, 3.509, 16.178], [4.801, 4.487, 21.887], [4.805, 3.23, 23.467], [6.109, 3.113, 19.304], [6.556, 4.524, 23.837], [3.112, 6.83, 18.36], [4.849, 9.04, 16.972], [6.944, 7.202, 18.373], [3.004, 5.226, 15.208], [8.304, 7.014, 22.075], [10.058, 0.646, 22.359], [6.556, 2.084, 23.888], [1.306, 8.481, 23.464], [6.556, 0.648, 22.36], [3.058, 7.331, 23.895], [10.055, 9.775, 23.834], [8.307, 1.765, 22.072], [1.775, 8.326, 18.747], [7.75, 5.064, 17.866], [1.308, 3.23, 23.465], [1.306, 4.486, 21.884], [9.378, 6.153, 16.318], [0.841, 1.59, 13.0], [4.461, 10.346, 18.318], [6.658, 1.519, 16.064], [4.907, 5.07, 14.3], [6.593, 7.328, 16.393], [4.7, 1.1, 14.944], [4.78, 1.291, 12.869], [4.454, 5.023, 17.846], [0.786, 7.357, 15.062], [7.927, 9.751, 14.147], [6.093, 3.344, 17.034], [9.37, 2.934, 18.974], [1.434, 2.872, 18.353], [1.313, 2.794, 15.809], [1.582, 9.173, 16.446], [6.873, 8.027, 14.494], [9.86, 10.254, 13.426], [7.027, 4.722, 15.413], [10.279, 2.767, 14.402], [1.564, 5.834, 14.041], [1.857, 5.274, 17.94]]}, "structure_after_r2SCAN": {"cell_angstrom": [10.5, 10.5, 29.0], "elements": "O O Si O O O O O O Si Si O Si Si Si O O O Si O O O Si O O O Si Si O O Si O O O Si O Si O O Si O O O O O Si O Si O Si Si O O Si Si Si O O O O O Si O O O O Si Si O O O O Hf Hf O Hf O O Hf O Hf O O Hf Hf O Hf O Hf O O O O O O Hf O O O O O Hf O Hf O O Hf Hf O O Hf O O O O O O O O O Hf O O O O Hf O O Hf Hf Hf O O Hf O Hf Hf O O O O O Hf O O O O O Sn O Dy O O O O Dy O O O Dy Sn Dy O Sn Sn O", "tags": "1000010001111101010001000001111010010001110111011001110010010001001010101112121211112221212222111111221111212121222121221211221211112222222211221111111111111111111111", "positions_angstrom": [[5.149, 4.403, 10.048], [2.27, 1.735, 8.295], [4.449, 5.534, 6.097], [8.019, 7.15, 5.105], [8.524, 3.012, 6.329], [10.436, 5.276, 10.37], [5.318, 6.712, 5.357], [0.569, 9.319, 8.545], [6.514, 10.289, 7.595], [2.965, 0.761, 9.47], [4.187, 5.328, 10.994], [5.608, 8.628, 9.433], [0.653, 1.47, 11.322], [1.889, 8.164, 11.731], [6.81, 8.898, 8.413], [0.619, 2.862, 10.536], [5.598, 1.404, 5.732], [8.317, 9.044, 9.048], [6.651, 0.181, 5.997], [6.735, 7.722, 7.303], [9.37, 0.597, 7.748], [0.898, 9.117, 12.548], [8.494, 4.187, 7.442], [1.124, 5.967, 8.22], [9.398, 8.479, 6.796], [2.342, 7.92, 7.074], [1.857, 1.486, 6.707], [9.9, 3.797, 10.042], [4.403, 0.998, 10.206], [4.143, 4.612, 12.449], [8.294, 1.922, 11.606], [7.057, 4.287, 8.142], [3.132, 7.616, 16.464], [2.818, 5.676, 6.003], [5.484, 4.293, 8.487], [8.156, 8.005, 19.284], [4.62, 2.615, 6.23], [8.17, 0.663, 5.56], [8.886, 5.684, 7.026], [4.822, 8.4, 10.838], [9.571, 0.85, 11.206], [5.617, 9.516, 11.751], [1.88, 10.378, 6.475], [4.891, 6.797, 11.027], [8.552, 2.079, 13.199], [1.286, 6.018, 9.831], [4.791, 5.529, 7.693], [8.209, 4.857, 16.13], [2.373, 6.895, 12.654], [1.972, 9.331, 7.709], [1.638, 6.504, 6.754], [8.568, 3.329, 10.851], [1.835, 0.638, 10.647], [9.523, 7.374, 15.185], [9.27, 1.555, 6.425], [6.573, 7.714, 5.683], [1.175, 7.508, 10.42], [0.367, 1.914, 6.148], [4.869, 4.063, 5.498], [6.886, 1.272, 11.206], [4.868, 2.918, 7.831], [9.285, 6.987, 6.143], [3.149, 9.836, 8.701], [9.737, 0.944, 15.319], [9.59, 3.572, 8.47], [6.321, 9.27, 5.21], [5.379, 0.664, 11.51], [9.541, 9.507, 8.052], [3.28, 8.803, 11.166], [3.066, 2.214, 5.91], [2.699, 5.35, 10.3], [0.346, 6.641, 5.752], [4.702, 4.489, 19.653], [8.27, 4.299, 19.612], [4.859, 7.498, 18.508], [2.904, 0.529, 22.199], [4.025, 2.182, 17.37], [8.154, 9.621, 21.72], [4.469, 1.292, 19.259], [6.403, 7.216, 23.734], [10.222, 1.843, 17.302], [6.805, 9.319, 17.618], [9.986, 5.214, 19.991], [7.713, 10.393, 16.045], [9.904, 5.777, 22.21], [2.9, 4.403, 23.684], [8.158, 3.112, 23.307], [3.19, 10.081, 15.71], [4.656, 8.364, 23.304], [3.243, 3.126, 19.803], [1.156, 6.893, 21.918], [4.653, 1.648, 21.913], [4.655, 6.895, 21.916], [2.902, 9.653, 23.667], [6.341, 0.476, 20.03], [7.974, 9.985, 19.379], [2.888, 5.681, 20.06], [0.859, 0.182, 17.712], [0.06, 4.528, 13.519], [8.656, 0.541, 17.73], [9.903, 7.215, 23.733], [2.904, 5.776, 22.21], [2.778, 0.486, 20.106], [1.364, 4.194, 19.583], [8.555, 7.223, 13.905], [9.489, 8.827, 15.893], [6.403, 5.779, 22.207], [2.697, 3.611, 16.724], [9.908, 1.962, 23.727], [4.484, 3.335, 15.235], [8.154, 8.367, 23.305], [5.345, 6.827, 13.664], [8.159, 4.371, 21.727], [1.158, 1.647, 21.908], [1.15, 9.618, 21.72], [5.717, 9.593, 15.195], [6.406, 9.659, 23.676], [9.88, 0.103, 20.067], [4.66, 9.62, 21.721], [9.909, 4.405, 23.684], [1.204, 9.938, 19.542], [2.904, 1.959, 23.734], [6.496, 5.62, 19.962], [9.068, 3.473, 16.004], [4.65, 4.369, 21.728], [4.654, 3.112, 23.308], [5.957, 3.012, 19.156], [6.405, 4.406, 23.678], [2.964, 6.736, 18.208], [4.692, 8.93, 16.801], [6.801, 7.124, 18.202], [2.898, 5.165, 15.111], [8.153, 6.896, 21.916], [9.906, 0.528, 22.2], [6.404, 1.965, 23.73], [1.154, 8.362, 23.305], [6.404, 0.53, 22.202], [2.907, 7.213, 23.736], [9.904, 9.657, 23.675], [8.156, 1.647, 21.914], [1.632, 8.23, 18.595], [7.591, 4.993, 17.695], [1.157, 3.111, 23.306], [1.154, 4.367, 21.725], [9.188, 6.124, 16.155], [0.769, 1.566, 12.947], [4.316, 10.218, 18.164], [6.537, 1.453, 15.945], [4.839, 5.036, 14.251], [6.44, 7.266, 16.212], [4.553, 1.047, 14.889], [4.764, 1.267, 12.831], [4.307, 4.919, 17.691], [0.634, 7.267, 14.919], [7.798, 9.726, 14.004], [5.97, 3.259, 16.914], [9.195, 2.86, 18.789], [1.294, 2.765, 18.218], [1.18, 2.751, 15.686], [1.436, 9.069, 16.314], [6.723, 8.018, 14.314], [9.762, 10.228, 13.352], [6.85, 4.672, 15.244], [10.174, 2.743, 14.301], [1.478, 5.771, 13.925], [1.714, 5.178, 17.79]]}, "notes_on_the_results": {"known_limit": "Where our DFT code holds a lanthanide's 4f shell in the core, it uses pslibrary's PAW files with an added f projector. That projector was set by agreement with VASP, so a repeat in VASP isn't wholly independent. "}, "run_times": ["melt and quench of 2 cells with the learned potential PET-MAD, 64 runs (166 atoms): 2,540 to 7,335 s each on 4 vCPUs (AMD EPYC, Intel Xeon).", "r²SCAN relaxation in our DFT code, 127 runs (166 atoms): 110 to 2,167 s each on 16 vCPUs (AMD EPYC, Intel Xeon).", "HSE06 single point in our DFT code, 3 runs (166 atoms): 571 to 743 s each on 16 vCPUs (AMD EPYC)."]}